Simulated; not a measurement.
{"formula": "GdYBr6", "space_group": "C2", "property": "magnetic ground state among collinear orders", "method": {"name": "r²SCAN+rVV10", "program": "dft", "known_error": "On compounds whose moments are Gd's in our tests, it told rightly whether a magnet has a net moment or is an antiferromagnet in 74 of 88, and gave a net moment to 14 of the 68 antiferromagnets. Its competing phases and elements may have used any of our builds. Put on one zero, their energies agreed within 0.13 meV per atom in nine of ten, but about one magnetic run in fifty ended in another state."}, "notes": ["The moments are spins alone, and a site's is that within a sphere whose radius is about 0.4 of its atom's shortest bond.", "The gap of a halide in r²SCAN+rVV10 is typically 25 to 35% too narrow, by our tests."], "caution": "Some of these results are doubtful; see the notes after them.", "values": {"magnetic_order": "ferromagnetic", "kind_of_order_is_decided_in_this_method": false, "net_moment_μB_per_formula_unit": 7.0, "magnetisation_T": 0.29, "site_moments_μB": {"Gd": 6.97}}, "structure": {"cell": {"a": 7.129, "b": 12.315, "c": 6.783, "beta": 110.45}, "sites": [["Gd", "2a", 0, 0, 0], ["Y", "2a", 0, 0.6672, 0], ["Br", "4c", 0.2413, 0.6605, 0.7522], ["Br", "4c", 0.2306, 0.832, 0.2548], ["Br", "4c", 0.2457, 0.0086, 0.7515]], "relaxed_in": "r²SCAN+rVV10", "starting_structure": "a calculated one from the Open Quantum Materials Database"}, "ground_state": {"method": "r²SCAN+rVV10", "program": "dft", "energy_above_hull_meV_per_atom": 14}, "notes_on_the_results": {"notes": ["The lowest orders that were compared lie within 1 meV per magnetic atom of each other, so in this method the crystal would order only below about 10 K, if at all, unless other pairs of spins couple more strongly.", "The magnetic order is undecided, since the lowest states are too close to rank with confidence. One of them has opposed spins and no net moment, and the values are for another.", "This is the lowest state found from six collinear starts. With the full k-points, and relaxed only where that promised a gain, the best other state, in which the share of Gd–Gd pairs that are opposed is all at 6.78 Å and 2/3 at 7.12 Å, lies within 0.1 meV per Gd of it. The gap depends on the order: in r²SCAN+rVV10 and on the same k-points, another state, with opposed spins and no net moment, has a gap that is 0.05 eV wider."]}}